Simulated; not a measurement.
{"formula": "MgTi2O5", "space_group": "Cmcm", "property": "point defect", "of": {"defect": "O vacancy", "site": ["O", "8f", 0, 0.0465, 0.113]}, "method": {"name": "HSE06 supercell at one k-point, with the atoms held where r²SCAN left them after a search in PBEsol, and corrected for its size", "program": "VASP 6.6.1, with our DFT code for the band gap and the permittivities, and pydefect 0.10.1 for the correction", "known_error": "Seven anion vacancies' levels were 0.5 eV from measured ones on average."}, "notes": ["In such a compound of Ti, HSE06's gap may be too wide as well as too narrow, and the levels' depths err with it.", "The remaining notes are on the crystal's structure and ground state.", "In a wide-gap oxide of Ti, V, Nb, Ta, Mo or W, the gap in r²SCAN is typically 0 to 15% below the measured edge of absorption, by our tests."], "caution": "Some of these results are doubtful; see the notes after them.", "structure": {"cell": {"a": 3.729, "b": 9.725, "c": 10.015}, "sites": [["Mg", "4c", 0, 0.196, 0.25], ["Ti", "8f", 0, 0.1328, 0.5672], ["O", "4c", 0, 0.7832, 0.25], ["O", "8f", 0, 0.0465, 0.113], ["O", "8f", 0, 0.3137, 0.0623]], "relaxed_in": "r²SCAN", "starting_structure": "a calculated one from the Materials Project"}, "values": {"host_band_gap_eV": 4.48, "stable_charges": [2, 1, 0], "further_charges_may_be_stable": true, "transition_levels": [{"charges": "+2/+1", "above_valence_band_eV": 3.76, "below_conduction_band_eV": 0.73}, {"charges": "+1/0", "above_valence_band_eV": 4.29, "below_conduction_band_eV": 0.2}]}, "ground_state": {"method": "r²SCAN", "program": "our DFT code", "energy_above_hull_meV_per_atom": 0, "magnetic_order": "none"}, "notes_on_the_results": {"notes": ["Charges from +2 to 0 were calculated, in a supercell of 80 atoms whose images lie 9.7 Å apart. There, at one mean-value k-point, away from Γ, VASP relaxed eight defect structures with PBEsol, and then, with r²SCAN, the best at each charge that the defect held. A relaxation stops, often at its first step in the second functional, once it is predicted to gain under 4 meV more in the first or 8 meV in the second, and that gain is counted. One that runs out of steps may have up to 50 meV left. The size correction (after Kumagai and Oba) uses a static permittivity of 19 to 27 by axis. Of three sites it is on the one that is lowest at a charge of +2, by 0.36 and 0.44 eV in PBEsol. Its other charges were started only there, and on another site its levels may differ.", "VASP then ran HSE06 on three of the defect's structures and on the perfect cell, with the atoms held. Those are the states that were stable in r²SCAN or might become so, and the hybrid hasn't tested any other charge. The valence-band top is the perfect cell's highest level, moved by r²SCAN's step from its k-point to the true top, and the gap of 4.5 eV is HSE06's by our DFT code.", "As the Fermi level rises through the gap, the defect's charge goes from +2 to +1, then 0. (+2/+1) lies 3.76 eV above the valence-band top and 0.73 eV below the conduction-band bottom. (+1/0) lies 4.29 eV above the valence-band top and 0.20 eV below the conduction-band bottom. No negative state was found to be stable in the gap.", "Counting from the valence-band top, the study from r²SCAN's energies, in the same gap, has (+2/+1) at 3.70 eV; (+1/0) unsettled at 4.00 eV. That study's energy at a charge of +1 isn't plain r²SCAN's, whose self-interaction tends to spread a carrier. The trapped electron's energy is taken from its orbital, as calculated in the same structure without that carrier.", "At a charge of +2, its 2 nearest Ti (at first 1.80 to 1.99 Å away) move about 0.3 Å outwards, and its nearest Mg (at first 2.00 Å away) moves about 0.2 Å outwards. At a charge of +1, with one unpaired electron and 89% of the atoms' spin on one Ti, its 2 nearest Ti (at first 1.80 to 1.99 Å away) move about 0.25 Å outwards, and its nearest Mg (at first 2.00 Å away) moves about 0.2 Å outwards. At a charge of 0, its 2 nearest Ti (at first 1.80 to 1.99 Å away) move about 0.05 Å outwards, and its nearest Mg (at first 2.00 Å away) moves about 0.05 Å outwards.", "With self-interaction taken out, the study in r²SCAN traps an electron 0.79 eV from the conduction-band bottom, at a charge of +1. Methods can differ by half an eV or more on such a carrier, even on one structure.", "No run was made at a negative charge, since the search stops where PBEsol shows no level of the defect's own for more electrons, so such a state isn't ruled out."]}, "run_times": {"this_property": ["Our DFT code, r²SCAN single point (16 atoms, 48 k-points): 5 s on 4 vCPUs (AMD EPYC).", "Our DFT code, HSE06 single point with band energies (16 atoms, 30 k-points, bands at 3 k-points): 40 s on 16 vCPUs (AMD EPYC).", "Our DFT code, r²SCAN single point with band energies (16 atoms, 108 k-points, bands at 4 k-points): 7 s on 4 vCPUs (AMD EPYC).", "Our DFT code, r²SCAN DFPT Γ-point phonons, permittivity and Born charges with their ground state (16 atoms, 48 k-points, further k-points of its own for the field's response): 28 s on 16 vCPUs (AMD EPYC).", "pydefect, finite-size charge corrections, 15 runs: 2 to 7 s each on 4 vCPUs, summing to 46 s.", "Its runs, timed or not, include those on the perfect crystal, and the semilocal search for the defect's structures."]}}